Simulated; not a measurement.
{"formula": "CaAl2O4", "space_group": "P2_1/c", "property": "point defect", "of": {"defect": "Al on Ca's site", "site": ["Ca", "4e", 0.0008, 0.2141, 0.128]}, "method": {"name": "DD-RSH-CAM supercell at one k-point, with the atoms held where r²SCAN left them after a search in PBEsol, and corrected for its size", "program": "VASP 6.6.1, with our DFT code for the band gap and the permittivities, and pydefect 0.10.1 for the correction", "known_error": "This sort of defect wasn't checked systematically, but donors' levels deeper than 0.1 eV were 0.4 eV from measured ones on average, and anion vacancies' 0.2 eV."}, "notes": ["In our tests on nine oxides of Zn, Cd or main-group metals, DD-RSH-CAM's gap was always wider than the measured one, by 0.7 eV on average. So this gap may be too wide, and levels may lie nearer one edge or both than is given.", "The remaining notes are on the crystal's structure and ground state.", "The measured crystal that matches it was made under high pressure, and may be only metastable at normal pressure.", "A real form can lie above another if it is made at high pressure or temperature. DFT can also misrank two forms, as r²SCAN puts rutile above anatase, and hcp Co above bcc.", "The gap in r²SCAN is typically 20 to 30% too narrow, by our tests."], "caution": "Some of these results are doubtful; see the notes after them.", "structure": {"cell": {"a": 7.937, "b": 8.604, "c": 10.274, "beta": 94.99}, "sites": [["Ca", "4e", 0.0008, 0.2141, 0.128], ["Ca", "4e", 0.4653, 0.2413, 0.1461], ["Al", "4e", 0.1787, 0.5559, 0.1388], ["Al", "4e", 0.2255, 0.0591, 0.3682], ["Al", "4e", 0.2934, 0.6081, 0.6162], ["Al", "4e", 0.304, 0.0976, 0.8901], ["O", "4e", 0.0212, 0.5156, 0.8301], ["O", "4e", 0.151, 0.7424, 0.0726], ["O", "4e", 0.2147, 0.0654, 0.0393], ["O", "4e", 0.23, 0.2442, 0.2921], ["O", "4e", 0.2712, 0.0777, 0.5376], ["O", "4e", 0.2844, 0.5752, 0.2974], ["O", "4e", 0.3495, 0.5665, 0.7824], ["O", "4e", 0.4886, 0.6578, 0.5612]], "relaxed_in": "r²SCAN", "starting_structure": "a measured one from the Crystallography Open Database"}, "values": {"host_band_gap_eV": 8.53, "stable_charges": [1, -1], "further_charges_may_be_stable": true, "transition_levels": [{"charges": "+1/-1", "above_valence_band_eV": 6.93, "below_conduction_band_eV": 1.61}]}, "ground_state": {"method": "r²SCAN", "program": "our DFT code", "energy_above_hull_meV_per_atom": 10, "magnetic_order": "none"}, "notes_on_the_results": {"notes": ["Charges from +1 to −1 were calculated, in a supercell of 112 atoms whose images lie 11.7 Å apart. There, at one mean-value k-point, away from Γ, VASP relaxed ten defect structures with PBEsol, and then, with r²SCAN, the best at each charge that the defect held. A relaxation stops, often at its first step in the second functional, once it is predicted to gain under 4 meV more in the first or 8 meV in the second, and that gain is counted. One that runs out of steps may have up to 50 meV left. The size correction (after Kumagai and Oba) uses a static permittivity of 7.9 to 11.0 by axis. Of two sites it is on the one that is lowest at a charge of +1, by 0.06 eV in PBEsol. Its other charges were started only there, and on another site its levels may differ.", "VASP then ran DD-RSH-CAM on three of the defect's structures and on the perfect cell, with the atoms held. Those are the states that were stable in r²SCAN or might become so, and the hybrid hasn't tested any other charge. The valence-band top is the perfect cell's highest level, moved by r²SCAN's step from its k-point to the true top, and the gap of 8.5 eV is DD-RSH-CAM's by our DFT code. DD-RSH-CAM's share of exact exchange falls from 100% at short range to 36% at long range, which is the inverse of the crystal's electronic permittivity, and is half way between at 0.3 Å.", "As the Fermi level rises through the gap, the defect's charge goes from +1 to −1. (+1/−1) lies 6.93 eV above the valence-band top and 1.61 eV below the conduction-band bottom. It takes more than one electron at once, but there the charge 0 lies 0.09 eV higher, so near that a negative U isn't shown.", "Counting from the valence-band top, the study from r²SCAN's energies, in HSE06's gap of 6.3 eV, has (+1/0) at 5.39 eV; (0/−1) at 5.52 eV. That puts (+1/0) 0.87 eV and (0/−1) 0.74 eV below HSE06's conduction-band bottom.", "At a charge of +1, it has 5 O at 1.90 to 1.99 Å, where Ca had 5 O at 2.33 to 2.73 Å (of which 1 O is now 3.84 Å away), and lies 0.9 Å off the site. At a charge of −1, it has 2 O at 1.94 to 2.03 Å, where Ca had 5 O at 2.33 to 2.73 Å (of which 3 O are now 2.71 to 3.20 Å away), and lies 0.4 Å off the site.", "Places off the site weren't searched at a charge of +1, and so small an ion may lie lower at one. Only the nearest neighbours are listed, so longer bonds may be left out.", "The remaining notes are on the crystal's structure and ground state.", "The crystal lies 10 meV per atom above another structure of this formula, one from the Materials Project in space group P2_1/m."]}, "run_times": {"this_property": ["Our DFT code, r²SCAN DFPT permittivity and Born charges with their ground state (56 atoms, 18 k-points, further k-points of its own for the field's response): 51 s on 16 vCPUs (AMD EPYC).", "Our DFT code, RPA@r²SCAN dielectric matrix at one q-point with its ground state (56 atoms, 1 k-point, 2,916 empty bands, 100 eV screening cutoff): 2.2 min on 16 vCPUs (AMD EPYC).", "Our DFT code, DD-RSH-CAM single point (56 atoms, 8 k-points): 3.6 min on 16 vCPUs (AMD EPYC).", "Our DFT code, DD-RSH-CAM's screened stand-in single point with band energies (56 atoms, 8 k-points, bands at 2 k-points): 4.9 min on 16 vCPUs (AMD EPYC).", "Our DFT code, r²SCAN single point (56 atoms, 18 k-points): 10 s on 16 vCPUs (AMD EPYC).", "Our DFT code, HSE06 single point with band energies (56 atoms, 8 k-points, bands at 2 k-points): 3.9 min on 16 vCPUs (AMD EPYC).", "Our DFT code, r²SCAN single point with band energies (56 atoms, 36 k-points, bands at 4 k-points): 15 s on 16 vCPUs (AMD EPYC).", "Our DFT code, r²SCAN DFPT Γ-point phonons, permittivity and Born charges with their ground state (56 atoms, 18 k-points, further k-points of its own for the field's response): 2.3 min on 16 vCPUs (AMD EPYC).", "pydefect, finite-size charge corrections, 11 runs: 2 to 3 s each on 4 vCPUs (AMD EPYC), summing to 28 s.", "Its runs, timed or not, include those on the perfect crystal, and the semilocal search for the defect's structures."]}}